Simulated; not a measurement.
{"formula": "C5H6O2S3Se", "space_group": "P2_1/c", "property": "Bader charges", "method": {"name": "r²SCAN+rVV10, with Bader's analysis of the density", "program": "our DFT code", "known_error": "In our tests on over 100 crystals, our DFT code's and VASP's mean charges of an element differed by 0.01 e in the median, and by about 0.3 e at most, in perchlorates, where our DFT code's match a calculation with all the electrons."}, "notes": ["Sites are numbered by element in the order of the structure's list, and are given only where an element's atoms differ by 0.05 e or more.", "A Bader charge is not an oxidation state: in a salt it's usually smaller, and in an alloy it also counts how the atoms share the space.", "Our own script averages the atoms' charges, and gives any maximum of the density on a bond between two like atoms of a non-metal or metalloid to those atoms."], "caution": "The crystal's structure or ground state is in some doubt; see the notes after the results.", "structure": {"cell": {"a": 11.843, "b": 6.595, "c": 10.544, "beta": 98.85}, "sites": [["C", "4e", 0.0946, 0.198, 0.0858], ["C", "4e", 0.1946, 0.0585, 0.1305], ["C", "4e", 0.284, 0.1082, 0.6985], ["C", "4e", 0.3041, 0.1859, 0.1391], ["C", "4e", 0.3372, 0.5811, 0.8289], ["H", "4e", 0.0131, 0.1486, 0.111], ["H", "4e", 0.0866, 0.2236, 0.9826], ["H", "4e", 0.1962, 0.5697, 0.5652], ["H", "4e", 0.3272, 0.2045, 0.0433], ["H", "4e", 0.3067, 0.1056, 0.8027], ["H", "4e", 0.3269, -0.0155, 0.6564], ["O", "4e", 0.0862, 0.0568, 0.784], ["O", "4e", 0.1067, 0.6028, 0.0749], ["Se", "4e", 0.4027, 0.7349, 0.9625], ["S", "4e", 0.1314, 0.0636, 0.6639], ["S", "4e", 0.1921, 0.5508, 0.7904], ["S", "4e", 0.4197, 0.044, 0.233]], "relaxed_in": "r²SCAN+rVV10", "starting_structure": "a measured one from the Crystallography Open Database"}, "values": {"mean_charges_e": {"C": -0.22, "H": 0.12, "O": -1.37, "Se": -0.01, "S": 1.05}, "charges_of_unlike_sites_e": {"C1": -0.17, "C2": -0.07, "C3": -0.18, "C4": -0.07, "C5": -0.59, "H1": 0.15, "H2": 0.14, "H3": 0.13, "H4": 0.09, "H5": 0.09, "H6": 0.11, "S1": 2.6, "S2": 0.28, "S3": 0.26}, "mean_basin_volumes_Å3": {"C": 9.0, "H": 5.8, "O": 17.9, "Se": 34.0, "S": 17.9}}, "ground_state": {"method": "r²SCAN+rVV10", "program": "our DFT code", "energy_above_hull_meV_per_atom": 236, "magnetic_order": "none"}, "notes_on_the_results": {"notes": ["The remaining notes are on the crystal's structure and ground state.", "In our tests on crystals of molecules, so narrow a gap in r²SCAN+rVV10 was typically 25 to 40% narrower than HSE06's, which may itself be too narrow."]}, "run_times": {"this_property": ["Our DFT code, r²SCAN+rVV10 single point with Bader charges (68 atoms, 54 k-points): 22 s on 16 vCPUs (AMD EPYC)."]}}